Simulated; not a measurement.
{"series": "Capture at the levels of Ge_Si–Ti_Si in β-Si₃N₄", "what_changes": "the charge", "about": "These values are gathered from the members' own records, and the series may have further members that aren't given here. A pair of members is compared in the methods that have both. The methods disagree on it if two put it in opposite orders, each by more than any stated margin, and it's otherwise too close to tell if one is within that margin. Signs are counted likewise. A percentage is null where the mean size is within the margin. Agreement between methods doesn't show that they're right.", "quantities": [{"quantity": "the level above the valence band, in eV", "methods_and_checks": ["DFT, in supercells of 120 to 224 sites, with the screened hybrid HSE06, r²SCAN with 1/ε∞ of exact exchange (DD-r²SCAN), the middle-range hybrid HISS and plain r²SCAN. Each has its own band edges and its own curves, along the line between the two charges' minima. A small v is a vacancy. HSE06's levels passed their lab check, missing 55 measured ones, mostly in Si, Ge and GaN, by 0.13 eV on average (10% of the gap), while HISS's and r²SCAN's failed it. HSE06's differences within a host missed by 0.14 eV, nearly their own mean size, its only three in oxides were about 0.4 eV too shallow, and no gate oxide or silicon nitride was checked."], "members": [{"member": "(0/-1)", "note": "Its own record has further notes.", "HSE06": 3.6, "DD-r²SCAN": 4.02, "HISS": 3.79, "r²SCAN": 3.2}, {"member": "(-1/-2)", "note": "-2 is never the stable charge. Its own record has further notes.", "HSE06": 5.32, "DD-r²SCAN": 5.85, "HISS": 5.85, "r²SCAN": 4.66}], "agreement": {"margin": 0.03, "all methods": {"on_each_member's_sign": {"agree": 2, "disagree": 0}, "on_each_pair's_order": {"disagree": 0}}, "DD-r²SCAN against HSE06": {"on_each_member's_sign": {"agree": 2, "disagree": 0}, "on_each_pair's_order": {"disagree": 0}, "mean_difference": 0.475, "mean_absolute_difference_as_percent_of_the_mean_size": 10.7, "mean_absolute_difference_in_changes_between_members_as_percent_of_their_mean_size": 6.4}, "HISS against HSE06": {"on_each_member's_sign": {"agree": 2, "disagree": 0}, "on_each_pair's_order": {"disagree": 0}, "mean_difference": 0.36, "mean_absolute_difference_as_percent_of_the_mean_size": 8.1, "mean_absolute_difference_in_changes_between_members_as_percent_of_their_mean_size": 19.8}, "r²SCAN against HSE06": {"on_each_member's_sign": {"agree": 2, "disagree": 0}, "on_each_pair's_order": {"disagree": 0}, "mean_difference": -0.53, "mean_absolute_difference_as_percent_of_the_mean_size": 11.9, "mean_absolute_difference_in_changes_between_members_as_percent_of_their_mean_size": 15.1}}}, {"quantity": "the mean of the two charges' relaxation energies, in eV", "methods_and_checks": ["DFT, in supercells of 120 to 224 sites, with the screened hybrid HSE06, r²SCAN with 1/ε∞ of exact exchange (DD-r²SCAN), the middle-range hybrid HISS and plain r²SCAN. Each has its own band edges and its own curves, along the line between the two charges' minima. A small v is a vacancy. These missed their lab check: 20 in HSE06, mostly in GaN, were too large by 0.17 eV on average (53% of their mean), as an offset and not a factor, though changes within a host were good to 28%."], "members": [{"member": "(0/-1)", "note": "Its own record has further notes.", "HSE06": 0.77, "DD-r²SCAN": 0.82, "HISS": 0.85, "r²SCAN": 0.72}, {"member": "(-1/-2)", "note": "-2 is never the stable charge. Its own record has further notes.", "HSE06": 0.73, "DD-r²SCAN": 0.78, "HISS": 0.81, "r²SCAN": 0.66}], "agreement": {"margin": 0.03, "all methods": {"on_each_member's_sign": {"agree": 2, "disagree": 0}, "on_each_pair's_order": {"disagree": 0}}, "DD-r²SCAN against HSE06": {"on_each_member's_sign": {"agree": 2, "disagree": 0}, "on_each_pair's_order": {"disagree": 0}, "mean_difference": 0.05, "mean_absolute_difference_as_percent_of_the_mean_size": 6.7, "mean_absolute_difference_in_changes_between_members_as_percent_of_their_mean_size": 0.0}, "HISS against HSE06": {"on_each_member's_sign": {"agree": 2, "disagree": 0}, "on_each_pair's_order": {"disagree": 0}, "mean_difference": 0.08, "mean_absolute_difference_as_percent_of_the_mean_size": 10.7, "mean_absolute_difference_in_changes_between_members_as_percent_of_their_mean_size": 0.0}, "r²SCAN against HSE06": {"on_each_member's_sign": {"agree": 2, "disagree": 0}, "on_each_pair's_order": {"disagree": 0}, "mean_difference": -0.06, "mean_absolute_difference_as_percent_of_the_mean_size": 8.0, "mean_absolute_difference_in_changes_between_members_as_percent_of_their_mean_size": 50.0}}}, {"quantity": "the classical barrier to capturing an electron, in eV, where the level is in the gap and the curves give one under 2.5", "methods_and_checks": ["DFT, in supercells of 120 to 224 sites, with the screened hybrid HSE06, r²SCAN with 1/ε∞ of exact exchange (DD-r²SCAN), the middle-range hybrid HISS and plain r²SCAN. Each has its own band edges and its own curves, along the line between the two charges' minima. A small v is a vacancy. These missed their lab check: half of 16 in HSE06 were 0.12 to 2.3 eV where the measured activation energy is under 0.09, so a high one doesn't show that the real capture is slow."], "members": [{"member": "(0/-1)", "note": "Its own record has further notes."}, {"member": "(-1/-2)", "note": "-2 is never the stable charge. Its own record has further notes.", "HSE06": 0.03, "DD-r²SCAN": 0.04, "HISS": 0.0, "r²SCAN": 0.04}]}]}